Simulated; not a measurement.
{"formula": "C4H12Co2N2O8P2", "space_group": "P-1", "property": "orbital make-up of the electronic states", "method": {"name": "r²SCAN+U+rVV10 (U = 2.3 eV on Co), with Löwdin's projections of the states", "program": "our DFT code", "known_error": "In our tests on eleven compounds of Cr to Ni, VASP's U, which acts on other orbitals than our DFT code's, gave the d states 1 to 9 points more of the valence edge, in one made the lowest empty state another band's, and moved the d states' centre up by up to 0.4 eV and the anion's p down by up to 0.6 in the five where those were compared, while another choice of orbitals often changes a share by 10 to 60% of itself."}, "notes": ["Our DFT code projects the states on free atoms' orbitals, made orthogonal by Löwdin's method, and our own script averages over energy, so counts and shares are approximate.", "A shell's centre is the mean energy of the middle 80% of its filled states, over all its element's atoms, and its marks are the means around their 10% and 90% points. Its count includes its share of the bonds, so a formally empty shell has one too.", "What a shell has below the lowest energy that is counted, as in the 2s bands of N, O and F, is left out, so its count can be short.", "Energies are from the valence-band top, and states are counted down to −12 eV. A shell may have gaps between its marks, so its centre is a mean and needn't be a level. Weight in a distant band can pull a mark far out, and the centre too.", "The U lowers the filled states of the shell that it acts on and raises the empty ones, so these figures depend on its size.", "The shares of the highest filled and the lowest empty state are means over any states that are degenerate with them. Those within 0.3 eV can differ, since a flatter band nearby can outweigh that state.", "The rest of the states lies in shells that aren't named, such as most elements' outer s, or in no orbital, as between the atoms. Most metals' empty p shells aren't projected on, so their neighbours' counts and shares take in part of that weight.", "The remaining notes are on the crystal's structure and ground state.", "In our tests on oxides, the gap in r²SCAN with a U missed measured ones by 0.5 eV on average, and was about as often too wide as too narrow.", "r²SCAN+U+rVV10 can choose the wrong magnetic order, or give one to a crystal that really has none."], "caution": "The crystal's structure or ground state is in some doubt; see the notes after the results.", "structure": {"cell": {"a": 5.07, "b": 10.638, "c": 10.676, "alpha": 67.27, "beta": 87.27, "gamma": 80.56}, "sites": [["N", "2i", 0.1521, 0.3774, 0.0907], ["N", "2i", 0.1455, 0.4102, 0.6215], ["H", "2i", -0.0084, 0.3352, 0.1523], ["H", "2i", -0.0099, 0.3752, 0.685], ["H", "2i", 0.087, 0.2899, 0.9507], ["H", "2i", 0.1407, 0.2539, 0.546], ["H", "2i", 0.1412, 0.5918, 0.6597], ["H", "2i", 0.2184, 0.4957, 0.2013], ["H", "2i", 0.2632, 0.432, 0.8866], ["H", "2i", 0.2923, 0.593, 0.5075], ["H", "2i", 0.3094, 0.391, 0.444], ["H", "2i", 0.3282, 0.3129, 0.1298], ["H", "2i", 0.3263, 0.5573, 0.0328], ["H", "2i", 0.3324, 0.3665, 0.6756], ["Co", "2i", 0.2104, 0.9885, 0.3599], ["Co", "2i", 0.2929, 0.9992, 0.8593], ["C", "2i", 0.0969, 0.3917, 0.9499], ["C", "2i", 0.1234, 0.5631, 0.5734], ["C", "2i", 0.1336, 0.3654, 0.5061], ["C", "2i", 0.1657, 0.5129, 0.0979], ["P", "2i", 0.2878, 0.816, 0.1673], ["P", "2i", 0.3307, 0.8291, 0.6763], ["O", "2i", 0.0187, 0.1549, 0.8419], ["O", "2i", 0.1595, 0.946, 0.7165], ["O", "2i", 0.2216, 0.8451, 0.5386], ["O", "2i", 0.3031, 0.6886, 0.7851], ["O", "2i", 0.374, 0.6666, 0.2638], ["O", "2i", 0.3887, 0.9157, 0.2254], ["O", "2i", 0.4114, 0.8452, 0.0265], ["O", "2i", 0.3754, 0.15, 0.3296]], "relaxed_in": "r²SCAN+U+rVV10 (U = 2.3 eV on Co)", "starting_structure": "a measured one from the Crystallography Open Database"}, "values": {"filled_shells": {"N 2p": {"electrons_per_atom": 3.4, "centre_eV": -7.35, "lower_mark_eV": -10.0, "upper_mark_eV": -3.4}, "H 1s": {"electrons_per_atom": 0.6, "centre_eV": -6.18, "lower_mark_eV": -9.9, "upper_mark_eV": -3.8}, "Co 3d": {"electrons_per_atom": 7.2, "centre_eV": -2.33, "lower_mark_eV": -5.4, "upper_mark_eV": -0.2}, "C 2p": {"electrons_per_atom": 2.8, "centre_eV": -5.76, "lower_mark_eV": -8.9, "upper_mark_eV": -3.7}, "P 3p": {"electrons_per_atom": 1.1, "centre_eV": -5.47, "lower_mark_eV": -6.7, "upper_mark_eV": -2.6}, "O 2p": {"electrons_per_atom": 5.1, "centre_eV": -3.32, "lower_mark_eV": -6.8, "upper_mark_eV": -0.9}}, "shares_within_0.3_eV_of_the_valence_band_top_percent": {"Co 3d": 64, "O 2p": 34, "the rest": 1}, "shares_within_0.3_eV_of_the_conduction_band_bottom_percent": {"Co 3d": 84, "O 2p": 7, "P 3p": 1, "the rest": 7}, "shares_of_the_highest_filled_state_percent": {"Co 3d": 63, "O 2p": 36, "the rest": 1}, "shares_of_the_lowest_empty_state_percent": {"Co 3d": 76, "O 2p": 7, "H 1s": 1, "P 3p": 1, "the rest": 15}}, "ground_state": {"method": "r²SCAN+U+rVV10", "program": "our DFT code", "energy_above_hull_meV_per_atom": 81, "magnetic_order": "antiferromagnetic"}, "notes_on_the_results": {"notes": ["The remaining notes are on the crystal's structure and ground state.", "The electrons with a U may settle in several states, and this is the lowest that a search found in this cell."]}, "run_times": {"this_property": ["Our DFT code, r²SCAN+U+rVV10 single point with density of states (60 atoms, 45 k-points, 396-point k-mesh for the density of states, spin-polarised): 13 min on 16 vCPUs (AMD EPYC)."]}}